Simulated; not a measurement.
{"formula": "Na3Bi2ScO6", "space_group": "C2/m", "property": "refractive index and optical absorption", "method": {"name": "r²SCAN with spin–orbit coupling, by independent particles, with the shift that would give HSE06's gap without the coupling, and without excitons, local fields or phonons", "program": "dft", "known_error": "In our tests it missed 15 measured gaps of compounds of Tl, Pb or Bi by 0.4 eV on average, mostly too low, and eight refractive indices were 4% too high."}, "notes": ["Each transition is smeared by 0.1 eV, which limits how well an onset is placed.", "The remaining notes are on the crystal's structure and ground state.", "With spin–orbit coupling a gap in r²SCAN is usually too narrow, so it needn't be nearer the real one than the gap without."], "structure": {"cell": {"a": 5.898, "b": 10.259, "c": 5.852, "beta": 109.51}, "sites": [["Na", "2a", 0, 0, 0], ["Na", "4g", 0, 0.341, 0], ["Bi", "4h", 0, 0.167, 0.5], ["Sc", "2d", 0, 0.5, 0.5], ["O", "4i", 0.2663, 0, 0.7151], ["O", "8j", 0.225, 0.3486, 0.7211]], "relaxed_in": "r²SCAN", "starting_structure": "a calculated one from the Alexandria database"}, "values": {"refractive_index_at_long_wavelengths": 2.25, "electronic_permittivity": 5.07, "refractive_index_at_589_nm": 2.39, "refractive_index_at_589_nm_by_polarisation": {"perpendicular to the ab plane": 2.23, "along b": 2.47, "along a": 2.47}, "birefringence_at_long_wavelengths": 0.217, "birefringence_at_589_nm": 0.246, "abbe_number": null, "onset_of_direct_absorption_at_1_per_μm_eV": 3.06, "onset_above_band_gap_eV": 0.66, "onset_of_direct_absorption_at_10_per_μm_eV": 3.21, "direct_absorption_at_589_nm_per_μm": 0, "efficiency_of_an_ideal_solar_cell_0.5_μm_thick_by_direct_absorption_percent": 4.0}, "ground_state": {"method": "r²SCAN", "program": "dft", "energy_above_hull_meV_per_atom": 89, "magnetic_order": "none"}, "notes_on_the_results": {"notes": ["Every transition is moved up by 0.57 eV, which without the coupling would make the least direct gap 2.72 eV, as in HSE06. The coupling narrows r²SCAN's least direct gap by 0.31 eV, to 1.84 eV, which the shift makes 2.40 eV. It narrows r²SCAN's band gap by 0.31 eV, and the same change turns the 2.72 eV in HSE06 into 2.40 eV.", "Direct absorption that is under 1 per μm, but can still matter in a thick piece, begins at the least direct gap of 2.40 eV.", "The polarisations' onsets lie close together: their spread, from where one reaches 1 per μm to where all do, is 0.02 eV.", "Up to 9 eV, the mean ε₂, smoothed by 0.1 eV, has peaks of 3.7 at 3.4 eV, 2.9 at 4.2 eV, 7.7 at 5.3 eV and 5.5 at 7.0 eV.", "The mean index rises by 0.1393 from 656 to 486 nm, for an Abbe number of 10.0, which doesn't count, since the crystal absorbs at or near those wavelengths.", "Sunlight (AM1.5G) offers 7.5 mA/cm² above the band gap of 2.40 eV, of which a film 500 nm thick on a mirror, with no reflection at its front, absorbs 2.1. With only the radiative loss of a perfect absorber with that gap, a film's efficiency would be 4.0%.", "Without the coupling, by the same functional and shift, absorption would reach 1 per μm at 3.48 eV, which is 0.76 eV above its band gap of 2.72 eV; the spread between polarisations would be 0.12 eV; the index at 589 nm would be 2.29; a film's efficiency would be 1.5%.", "The remaining notes are on the crystal's structure and ground state.", "Without spin–orbit coupling, a wide gap in r²SCAN of an oxide of Bi is typically within about 10% of the measured edge of absorption."]}, "run_times": {"this_property": ["r²SCAN single point (12 atoms, 4×4×4 k-mesh): 10 s on 4 vCPUs (Intel Xeon).", "HSE06 single point (12 atoms, 4×4×4 k-mesh): 15 s on 16 vCPUs (Intel Xeon).", "r²SCAN+SOC single point with band energies (12 atoms, 4×4×4 k-mesh, with a search for the band edges over many further k-points): 9 s on 16 vCPUs (AMD EPYC).", "r²SCAN+SOC single point with independent-particle optics (12 atoms, 5×5×5 k-mesh, 15×15×15 k-mesh for the optics, 188 bands): 8.1 min on 16 vCPUs (Intel Xeon).", "r²SCAN single point with independent-particle optics (12 atoms, 5×5×5 k-mesh, 15×15×15 k-mesh for the optics, 94 bands): 50 s on 16 vCPUs (Intel Xeon).", "r²SCAN single point with independent-particle optics (12 atoms, 96 k-points, 24-point k-mesh for the optics, 94 bands, k·p interpolation between the k-points): 45 s on 4 vCPUs (Intel Xeon).", "Together these used 2.5 vCPU-hours."]}}